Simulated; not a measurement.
{"formula": "HfZr2Sb2", "space_group": "P4/mbm", "property": "electric field gradients and quadrupole couplings", "method": {"name": "r²SCAN", "program": "dft", "known_error": "In our tests on 74 crystals, 83 quadrupole couplings of various elements lay typically 10% from the measured ones, and within 25% four times in five, though small ones can be far off."}, "notes": ["The gradients are for atoms at rest. Vzz is the tensor's principal value of largest size. A coupling is the size of eQVzz/h, for the isotope's tabulated quadrupole moment Q (Stone, IAEA, INDC(NDS)-0833, 2021).", "Spin–orbit coupling is left out, which can move the gradients at and beside Hf and Sb. In our tests it moved some heavy elements' by next to nothing, and Bi's in Bi₂Se₃ by over half."], "caution": "Some of these results are doubtful; see the notes after them.", "structure": {"cell": {"a": 7.682, "c": 3.81}, "sites": [["Hf", "2a", 0, 0, 0], ["Zr", "4h", 0.1533, 0.6533, 0.5], ["Sb", "4g", 0.3539, 0.8539, 0]], "relaxed_in": "r²SCAN", "starting_structure": "a calculated one from the Alexandria database"}, "values": {"sites": {"Hf": {"Vzz_1e21_V_per_m2": -8.69, "asymmetry": 0.0, "isotope": "177Hf", "quadrupole_coupling_size_MHz": 708, "highest_NQR_line_MHz": 152}, "Zr": {"Vzz_1e21_V_per_m2": -3.59, "asymmetry": 0.85, "isotope": "91Zr", "quadrupole_coupling_size_MHz": 15.3, "highest_NQR_line_MHz": 4.14}, "Sb": {"Vzz_1e21_V_per_m2": 6.27, "asymmetry": 0.31, "Vzz_axis": "at right angles to c (towards a neighbouring Sb)", "isotope": "121Sb", "quadrupole_coupling_size_MHz": 82.4, "highest_NQR_line_MHz": 24.3}}}, "ground_state": {"method": "r²SCAN", "program": "dft", "energy_above_hull_meV_per_atom": 69, "magnetic_order": "none"}, "notes_on_the_results": {"notes": ["By Löwdin's projections, Sb's p orbital along the axis of Vzz holds 1.16 electrons, and the two across it 1.25 each on average. These counts move charge from anions to cations, so they compare only between sites with like neighbours, and to about 0.03 electron. In our tests an imbalance of under 0.2 electron followed the gradient poorly.", "At Hf and Zr, a coarser mesh of k-points may change the gradient by up to a quarter, or by 0.04 × 10²¹ V/m² where it is small.", "Where the asymmetry is near 1, Vzz's sign and axis say little."]}, "run_times": {"this_property": ["r²SCAN single point with electric field gradients (10 atoms, 1,782 k-points): 19 s on 16 vCPUs (AMD EPYC).", "r²SCAN single point with electric field gradients (10 atoms, 792 k-points): 45 s on 4 vCPUs (AMD EPYC).", "r²SCAN single point (10 atoms, 400 k-points): 37 s on 4 vCPUs (AMD EPYC).", "Together these used 11 vCPU-minutes."]}}